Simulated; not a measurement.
{"formula": "Rb3Sc2NpS6", "space_group": "C2/m", "property": "magnetic ground state among collinear orders", "method": {"name": "r²SCAN+rVV10", "program": "dft", "known_error": "On compounds of Ce, Yb and the actinides in our tests, it told rightly whether a magnet has a net moment or is an antiferromagnet in 29 of 41, and gave moments to 30 of 43 that have no magnetic order."}, "notes": ["The moments are spins alone, and a site's is that within a sphere whose radius is about 0.4 of its atom's shortest bond.", "The values with spin–orbit coupling rest on a further run, with no atom moved and the spins started along c. All the others leave it out. A small change in an actinide's spin doesn't show that the coupling matters little.", "A partly filled 5f shell has several states in r²SCAN, and a calculation can end in one that is up to 0.1 eV per atom above the lowest, with another gap and another ranking of the magnetic orders.", "The moments on neptunium are the spins alone, without the orbital moment, which opposes the spin and is usually as large or larger. The real moments on neptunium, and their order, may be quite different, or they may vanish.", "The fillings of the 5f orbitals in these states weren't compared, so some of the difference between them may not be a coupling of the spins.", "r²SCAN puts the filled 5f levels of neptunium too high and the empty ones too low, so the real gap may be much wider than r²SCAN's."], "caution": "Some of these results are doubtful; see the notes after them.", "structure": {"cell": {"a": 6.841, "b": 11.821, "c": 7.913, "beta": 106.64}, "sites": [["Rb", "2a", 0, 0, 0], ["Rb", "4g", 0, 0.3366, 0], ["Sc", "4h", 0, 0.1662, 0.5], ["Np", "2d", 0, 0.5, 0.5], ["S", "4i", 0.2108, 0, 0.6875], ["S", "8j", 0.2397, 0.3244, 0.6889]], "relaxed_in": "r²SCAN+rVV10", "starting_structure": "a calculated one from the Alexandria database"}, "values": {"magnetic_order": "antiferromagnetic", "kind_of_order_is_decided_in_this_method": true, "net_moment_μB_per_formula_unit": 0.0, "site_moments_μB": {"Np": [3.6, -3.6]}, "with_spin_orbit": {"sizes_of_spin_moments_μB": {"Np": 3.42}}, "without_it_on_the_same_k_points": {"sizes_of_spin_moments_μB": {"Np": 3.6}}, "list_of_orders": [{"order": "the ground state's order (spins opposed in none of the Np–Np pairs at 6.82 Å, all at 6.84 Å and none at 7.91 Å)", "energy_meV_per_magnetic_atom": -170}, {"order": "spins opposed in all of the Np–Np pairs at 6.82 Å, half at 6.84 Å and all at 7.91 Å", "energy_meV_per_magnetic_atom": -163}, {"order": "spins opposed in all of the Np–Np pairs at 6.82 Å, half at 6.84 Å and none at 7.91 Å", "energy_meV_per_magnetic_atom": -163}, {"order": "spins opposed in none of the Np–Np pairs at 6.82 Å, none at 6.84 Å and all at 7.91 Å", "energy_meV_per_magnetic_atom": -1.7}, {"order": "parallel spins", "energy_meV_per_magnetic_atom": 0}]}, "ground_state": {"method": "r²SCAN+rVV10", "program": "dft", "energy_above_hull_meV_per_atom": 14}, "notes_on_the_results": {"notes": ["By their coarse meshes of k-points, the list's energies can be several meV off.", "Spins are opposed in 2/3 of the Np–Np pairs at 6.83 Å and in none at 7.91 Å. The spins form alternating (010) layers, 5.9 Å apart. With its spins parallel, the net moment is 4.00 μB per formula unit, which counts the spin outside the spheres too.", "This is the lowest state found from six collinear starts. The list's distances and energies, per Np, are from rougher runs with fewer k-points, on the structure relaxed from parallel spins. With the two compared states relaxed and with the full k-points, this state lies 162 meV per Np below parallel spins. The list leaves out further states, from −0.9 up."]}}